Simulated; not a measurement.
{"formula": "NaSrAcCl6", "space_group": "P4_2nm", "property": "electric field gradients and quadrupole couplings", "method": {"name": "r²SCAN+rVV10", "program": "dft", "known_error": "In our tests on 74 crystals, 83 quadrupole couplings of various elements lay typically 10% from the measured ones, and within 25% four times in five, though small ones can be far off."}, "notes": ["The gradients are for atoms at rest. Vzz is the tensor's principal value of largest size. A coupling is the size of eQVzz/h, for the isotope's tabulated quadrupole moment Q (Stone, IAEA, INDC(NDS)-0833, 2021). A site's number counts its element's sites in the structure's order.", "We haven't compared a gradient at Ac with measurement, so the known error doesn't cover it.", "The values leave out spin–orbit coupling.", "The remaining notes are on the crystal's structure and ground state.", "The gap of a halide in r²SCAN+rVV10 is typically 25 to 35% too narrow, by our tests."], "values": {"sites": {"Na": {"Vzz_1e21_V_per_m2": 0.158, "asymmetry": 0.56, "isotope": "23Na", "quadrupole_coupling_size_MHz": 0.397, "highest_NQR_line_MHz": 0.209}, "Sr": {"Vzz_1e21_V_per_m2": 2.63, "asymmetry": 0.46, "isotope": "87Sr", "quadrupole_coupling_size_MHz": 19.4, "highest_NQR_line_MHz": 3.17}, "Ac": {"Vzz_1e21_V_per_m2": 15.1, "asymmetry": 0.75}, "Cl1": {"Vzz_1e21_V_per_m2": -2.81, "asymmetry": 0.63, "Vzz_axis": "at right angles to c", "isotope": "35Cl", "quadrupole_coupling_size_MHz": 5.56, "highest_NQR_line_MHz": 2.96}, "Cl2": {"Vzz_1e21_V_per_m2": -2.66, "asymmetry": 0.74, "Vzz_axis": "at right angles to c", "isotope": "35Cl", "quadrupole_coupling_size_MHz": 5.25, "highest_NQR_line_MHz": 2.85}, "Cl3": {"Vzz_1e21_V_per_m2": -3.45, "asymmetry": 0.18, "Vzz_axis": "at right angles to c", "isotope": "35Cl", "quadrupole_coupling_size_MHz": 6.81, "highest_NQR_line_MHz": 3.42}}}, "structure": {"cell": {"a": 6.617, "c": 13.168}, "sites": [["Na", "2a", 0, 0, 0], ["Sr", "2a", 0, 0, 0.3337], ["Ac", "2a", 0, 0, 0.6671], ["Cl", "4c", 0.1942, 0.1942, 0.8377], ["Cl", "4c", 0.1927, 0.1927, 0.1629], ["Cl", "4c", 0.2011, 0.2011, 0.5007]], "relaxed_in": "r²SCAN+rVV10", "starting_structure": "a calculated one from the Alexandria database"}, "ground_state": {"method": "r²SCAN+rVV10", "program": "dft", "energy_above_hull_meV_per_atom": 110, "magnetic_order": "none"}, "notes_on_the_results": {"notes": ["By Löwdin's projections, Cl1's p orbital along the axis of Vzz holds 1.87 electrons, and the two across it 1.82 each on average; Cl2's p orbital along the axis of Vzz holds 1.87 electrons, and the two across it 1.82 each on average; Cl3's p orbital along the axis of Vzz holds 1.87 electrons, and the two across it 1.81 each on average. These counts move charge from anions to cations, so they compare only between sites with like neighbours, and to about 0.03 electron. In our tests an imbalance of under 0.2 electron followed the gradient poorly."]}, "run_times": {"this_property": ["r²SCAN+rVV10 single point with electric field gradients (18 atoms, 64 k-points): 69 s on 4 vCPUs (Intel Xeon).", "r²SCAN+rVV10 single point (18 atoms, 64 k-points): 95 s on 4 vCPUs (Intel Xeon).", "Together these used 11 vCPU-minutes."]}}